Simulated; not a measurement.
{"formula": "(N2H6)(BF4)2", "space_group": "P-1", "property": "band gap", "method": {"name": "HSE06, without phonons or spin–orbit coupling, but for the values that name the coupling", "program": "dft", "known_error": "In our tests on crystals of molecules or rare-gas atoms, HSE06's gap was 2 to 4.6 eV narrower than our G₀W₀'s and 3.8 narrower than one measured band gap, though 0.3 above one edge of absorption."}, "notes": ["Coordinates of k are in the reciprocal axes of the conventional cell."], "structure": {"cell": {"a": 5.198, "b": 5.115, "c": 6.394, "alpha": 106.16, "beta": 108.02, "gamma": 96.37}, "sites": [["B", "2i", 0.1426, 0.2445, 0.3196], ["N", "2i", 0.4661, 0.6346, 0.0213], ["H", "2i", 0.3317, 0.6422, 0.1119], ["H", "2i", 0.3557, 0.2116, 0.8789], ["H", "2i", 0.3717, 0.6612, 0.8634], ["F", "2i", 0.1275, 0.8991, 0.7234], ["F", "2i", 0.1125, 0.451, 0.2112], ["F", "2i", 0.2808, 0.3672, 0.5578], ["F", "2i", 0.2859, 0.0617, 0.2218]], "relaxed_in": "r²SCAN+rVV10", "starting_structure": "a calculated one from the Materials Project"}, "values": {"band_gap_eV": 10.43, "gap_type": "indirect", "valence_top_at": "zone-boundary point k = (0.5, 0.5, −0.5)", "conduction_bottom_at": "Γ", "least_direct_gap_eV": 10.46, "least_direct_gap_at": "Γ", "band_gap_with_spin_orbit_eV": 10.43}, "ground_state": {"method": "r²SCAN+rVV10", "program": "dft", "energy_above_hull_meV_per_atom": 51, "band_gap_eV": 8.8, "magnetic_order": "none"}, "notes_on_the_results": {"notes": ["Spin–orbit coupling doesn't change the gap in r²SCAN on this structure, and so is taken not to change HSE06's."]}, "run_times": {"this_property": ["HSE06 single point with band energies (18 atoms, 45 k-points, bands at 8 k-points): 14 s on 16 vCPUs (AMD EPYC).", "r²SCAN single point (18 atoms, 80 k-points): 5 s on 4 vCPUs (AMD EPYC).", "r²SCAN single point (18 atoms, 300 k-points): 11 s on 16 vCPUs (Intel Xeon).", "r²SCAN single point with band energies, 2 runs (18 atoms, 80 k-points): 7 s (bands at 37 k-points) and 12 s (bands at 197 k-points) on 16 vCPUs (Intel Xeon).", "r²SCAN single point with band energies (18 atoms, 80 k-points, bands at 15 k-points): 5 s on 4 vCPUs (AMD EPYC).", "r²SCAN+SOC single point with band energies (18 atoms, 80 k-points, with a search for the band edges over many further k-points): 12 s on 16 vCPUs (AMD EPYC).", "Together these used 16 vCPU-minutes.", "Of these, the runs added for a study of the band edges with spin–orbit coupling (methods run: r²SCAN, r²SCAN+SOC) used 12 vCPU-minutes.", "A calculation may also rest on runs that weren't added for it."]}}